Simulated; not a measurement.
{"formula": "Y3PdPt2InSn2", "space_group": "Amm2", "property": "Mössbauer parameters", "of": {"nucleus": "119Sn"}, "method": {"name": "r²SCAN", "program": "dft", "known_error": "In our tests its isomer shifts missed 27 measured ones by 0.12 mm/s on average, and its splittings were typically a quarter off, and too large for tin(II)."}, "notes": ["The parameters are for atoms at rest. Velocities are for the γ ray of 23.87 keV. The splitting has the sign of eQVzz, for the excited level's tabulated quadrupole moment Q of −132 mb (Stone, IAEA, INDC(NDS)-0833, 2021).", "The isomer shift is against CaSnO₃ or SnO₂, from the density at the nucleus by a straight line that is fitted to the measured shifts of 27 sites. How well it ranks similar crystals hasn't been tested.", "Spin–orbit coupling is left out, which can move the gradients at and beside Pt, In and Sn. In our tests it moved some heavy elements' by next to nothing, and Bi's in Bi₂Se₃ by over half."], "values": {"sites": {"Sn": {"isomer_shift_mm_per_s": 1.71, "quadrupole_splitting_mm_per_s": 0.54, "Vzz_1e21_V_per_m2": -6.4, "asymmetry": 0.34, "Vzz_axis": "at 88° to its shortest bond (to Pd)"}}}, "structure": {"cell": {"a": 3.87, "b": 13.22, "c": 7.596}, "sites": [["Y", "2a", 0, 0, 0], ["Y", "4d", 0, 0.2028, 0.3828], ["Pd", "2a", 0, 0, 0.5953], ["Pt", "4e", 0.5, 0.1669, 0.0876], ["In", "2b", 0.5, 0, 0.3295], ["Sn", "4e", 0.5, 0.1302, 0.7171]], "relaxed_in": "r²SCAN", "starting_structure": "a calculated one from the Open Quantum Materials Database"}, "ground_state": {"method": "r²SCAN", "program": "dft", "energy_above_hull_meV_per_atom": 0, "magnetic_order": "none"}, "notes_on_the_results": {"notes": ["By Löwdin's projections, Sn's valence shell holds 1.35 s and 2.98 p electrons, of which the p orbital along the axis of Vzz holds 1.06 electrons, and the two across it 0.96 each on average. These counts move charge from anions to cations, so they compare only between sites with like neighbours, and to about 0.03 electron. In our tests an imbalance of under 0.2 electron followed the gradient poorly. In a few test crystals an s electron was worth about +3.6 mm/s of shift, and a p electron −0.4."]}, "run_times": {"this_property": ["r²SCAN single point with electric field gradients, 2 runs (9 atoms): 21 s (1,040 k-points) and 38 s (2,048 k-points) on 16 vCPUs (AMD EPYC).", "r²SCAN single point (9 atoms, 480 k-points): 60 s on 4 vCPUs (AMD EPYC).", "Together these used 20 vCPU-minutes."]}}